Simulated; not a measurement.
{"formula": "NaPdNp2Se4", "space_group": "Cmcm", "property": "Bader charges", "method": {"name": "r²SCAN, with Bader's analysis of the density", "program": "our DFT code", "known_error": "In our tests on over 100 crystals, our DFT code's and VASP's mean charges of an element differed by 0.01 e in the median, and by about 0.3 e at most, in perchlorates, where our DFT code's match a calculation with all the electrons."}, "notes": ["Sites are numbered by element in the order of the structure's list, and are given only where an element's atoms differ by 0.05 e or more.", "A Bader charge is not an oxidation state: in a salt it's usually smaller, and in an alloy it also counts how the atoms share the space.", "Our own script averages the atoms' charges, and gives any maximum of the density on a bond between two like atoms of a non-metal or metalloid to those atoms.", "Electrons between the atoms, as in an electride, count as an atom's unless the density has a maximum there.", "The values leave out spin–orbit coupling.", "The remaining notes are on the crystal's structure and ground state.", "A partly filled 5f shell has several states in r²SCAN, and a calculation can end in one that is up to 0.1 eV per atom above the lowest, with another gap and another ranking of the magnetic orders. In our tests, r²SCAN's volumes for metals with moments on uranium, plutonium or americium ran from 6% too small to 15% too large.", "The ground state's moments on neptunium are the spins alone, without the orbital moments that spin–orbit coupling brings. The real moments on neptunium, and their order, may be quite different, and in many such metals they vanish.", "DFT can miss strong correlation in the 5f bands of neptunium, so the real states at the Fermi level may be quite different.", "r²SCAN can give a metal moments that are too large, or that the real one lacks, and can choose the wrong order."], "values": {"mean_charges_e": {"Na": 0.89, "Pd": -0.17, "Np": 1.78, "Se": -1.07}, "charges_of_unlike_sites_e": {"Se1": -1.2, "Se2": -0.88, "Se3": -1.1}, "mean_basin_volumes_Å3": {"Na": 10.7, "Pd": 21.0, "Np": 21.2, "Se": 32.8}}, "structure": {"cell": {"a": 4.125, "b": 13.808, "c": 14.428}, "sites": [["Na", "4c", 0, 0.1215, 0.25], ["Pd", "4c", 0, 0.8474, 0.25], ["Np", "8f", 0, 0.3656, 0.0705], ["Se", "4a", 0, 0, 0], ["Se", "4c", 0, 0.4551, 0.25], ["Se", "8f", 0, 0.2743, 0.6135]], "relaxed_in": "r²SCAN", "starting_structure": "a calculated one from the Alexandria database"}, "ground_state": {"method": "r²SCAN", "program": "our DFT code", "energy_above_hull_meV_per_atom": 53, "magnetic_order": "ferromagnetic"}, "run_times": {"this_property": ["Our DFT code, r²SCAN single point with Bader charges (16 atoms, 240 k-points, spin-polarised): 2.8 min on 32 vCPUs (Intel Xeon)."]}}